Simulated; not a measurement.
{"formula": "CuAlCOCl4", "space_group": "P-1", "property": "phonon spectrum", "method": {"name": "harmonic phonons by finite displacements in r²SCAN+rVV10", "program": "The DFT code for the forces and phonopy 4.13 for the interpolation, with our own scripts for the force constants and sums", "known_error": "In our tests of r²SCAN on insulators without moments, the highest optical frequency at Γ, without any longitudinal shift, was typically 1.3% from the measured one (91 crystals) and the entropy at 298 K 1.2% (62), with nine in ten within about 6 and 4%, but one soft polar mode was 30% too low."}, "notes": ["The force constants are from frozen waves at 8 distinct wavevectors, on a superlattice that is at least 13 Å across.", "The LO–TO splitting is from Born charges and ε∞ found by perturbation theory with r²SCAN.", "The optical frequencies at Γ are without the shift of the longitudinal modes.", "The sums over the modes are given whether or not the crystal survives to each temperature, and leave out anharmonicity and thermal expansion.", "An instability between the calculated wavevectors could be missed, as could a weak one to a uniform strain.", "The Debye temperature is that of a Debye spectrum with the same mean frequency, and can lie far from the usual one, which rests on the sound waves.", "The dispersion's lines are in the reciprocal axes of the conventional cell, and run from Γ up to the wave that doubles the primitive cell. A point with * is interpolated, which is least sure for the lowest branches, and can make a real mode imaginary. At ζ = 0 the longitudinal modes have their shift for that direction.", "Wavevectors q are in the reciprocal axes of the conventional cell.", "The remaining notes are on the crystal's structure and ground state.", "r²SCAN binds monovalent Cu in halides too weakly against divalent Cu and the metal, by 0.3 to 0.5 eV for each Cu atom in our tests against measurement. So it makes the real CuCl, CuBr and CuI unstable, and halides with less Cu too stable.", "r²SCAN+rVV10 puts Cu's and Ag's filled d levels too high, so such a compound's gap is typically 1 to 2 eV too narrow, and can close."], "caution": "Some of these results are doubtful; see the notes after them.", "values": {"has_imaginary_modes": null, "highest_frequency_cm-1": 2177, "optical_frequencies_at_gamma_cm-1": [34, 37, 53, 55, 64, 68, 68, 72, 77, 81, 87, 100, 103, 104, 116, 120, 124, 134, 138, 147, 148, 167, 170, 174, 181, 213, 217, 231, 242, 324, 324, 330, 331, 351, 351, 448, 450, 453, 459, 464, 470, 534, 535, 2158, 2159], "highest_longitudinal_frequency_at_gamma_cm-1": 2177, "frequencies_at_zone_boundary_cm-1": {"q = (0, 1/2, 1/2)": [7, 36, 42, 44, 52, 52, 58, 66, 69, 70, 75, 78, 84, 87, 90, 94, 105, 105, 112, 121, 133, 141, 152, 153, 168, 173, 176, 180, 213, 216, 231, 242, 323, 325, 327, 332, 349, 355, 450, 452, 455, 458, 467, 470, 536, 558, 2162, 2174], "q = (0, 1/2, 0)": [19, 34, 38, 46, 49, 58, 61, 64, 66, 68, 74, 76, 80, 87, 92, 93, 102, 111, 117, 125, 131, 140, 152, 152, 167, 170, 179, 180, 212, 216, 227, 247, 324, 325, 329, 331, 350, 353, 449, 451, 456, 457, 468, 469, 544, 550, 2166, 2168], "q = (0, 0, 1/2)": [19, 20, 31, 39, 45, 46, 53, 61, 65, 70, 71, 76, 88, 91, 94, 98, 107, 109, 121, 127, 132, 139, 148, 148, 168, 171, 174, 180, 218, 220, 233, 243, 324, 325, 330, 332, 351, 353, 450, 451, 452, 461, 470, 486, 532, 540, 2157, 2161], "q = (1/2, 0, 0)": [25, 32, 39, 42, 56, 59, 65, 66, 72, 74, 87, 87, 87, 92, 99, 100, 111, 112, 117, 119, 130, 132, 143, 145, 178, 181, 190, 197, 213, 215, 225, 229, 322, 322, 334, 334, 345, 345, 448, 449, 458, 460, 483, 488, 530, 535, 2157, 2158], "q = (1/2, 0, 1/2)": [37, 42, 43, 44, 55, 56, 67, 71, 72, 75, 81, 83, 92, 93, 96, 96, 109, 112, 116, 118, 128, 133, 145, 146, 177, 177, 193, 194, 213, 216, 227, 229, 321, 323, 333, 334, 345, 346, 449, 449, 453, 456, 488, 490, 531, 534, 2157, 2158], "q = (1/2, 1/2, 1/2)": [39, 45, 52, 54, 56, 58, 67, 72, 74, 75, 77, 81, 87, 91, 92, 96, 105, 107, 116, 119, 132, 132, 149, 152, 176, 177, 189, 198, 212, 216, 225, 229, 323, 325, 332, 333, 345, 346, 450, 451, 454, 459, 477, 480, 537, 541, 2163, 2163], "q = (1/2, 1/2, 0)": [42, 45, 47, 53, 54, 57, 64, 69, 73, 75, 80, 84, 88, 89, 94, 97, 107, 114, 116, 119, 129, 135, 148, 149, 175, 178, 193, 193, 210, 215, 226, 231, 325, 325, 332, 333, 344, 345, 448, 450, 455, 457, 475, 481, 537, 542, 2162, 2163]}, "dispersion_cm-1": {"(ζ, 0, 0)": {"ζ = 0": [0, 0, 0, 34, 37, 53, 55, 64, 68, 68, 77, 81, 85, 87, 100, 103, 104, 116, 120, 124, 134, 138, 147, 148, 167, 174, 181, 184, 213, 217, 231, 242, 324, 325, 330, 331, 351, 351, 448, 450, 459, 463, 470, 491, 535, 535, 2158, 2159], "ζ = 1/4*": [11, 18, 35, 47, 51, 58, 59, 62, 65, 70, 82, 83, 85, 93, 98, 102, 106, 115, 119, 121, 132, 137, 145, 147, 173, 180, 184, 187, 212, 218, 227, 238, 323, 323, 332, 332, 348, 349, 448, 450, 457, 465, 473, 491, 532, 535, 2158, 2158], "ζ = 1/2": [25, 32, 39, 42, 56, 59, 65, 66, 72, 74, 87, 87, 87, 92, 99, 100, 111, 112, 117, 119, 130, 132, 143, 145, 178, 181, 190, 197, 213, 215, 225, 229, 322, 322, 334, 334, 345, 345, 448, 449, 458, 460, 483, 488, 530, 535, 2157, 2158]}, "(0, ζ, 0)": {"ζ = 0": [0, 0, 0, 34, 37, 53, 55, 64, 68, 68, 72, 77, 81, 87, 101, 103, 104, 116, 120, 124, 135, 138, 148, 149, 168, 170, 174, 181, 213, 217, 231, 245, 324, 325, 330, 331, 351, 351, 448, 450, 453, 459, 469, 470, 535, 552, 2158, 2174], "ζ = 1/4*": [16, 25, 34, 35, 43, 53, 57, 64, 65, 69, 72, 76, 81, 86, 96, 97, 109, 111, 119, 124, 133, 140, 149, 151, 168, 170, 177, 181, 213, 216, 229, 246, 324, 325, 329, 331, 350, 353, 448, 451, 454, 458, 468, 470, 539, 552, 2161, 2172], "ζ = 1/2": [19, 34, 38, 46, 49, 58, 61, 64, 66, 68, 74, 76, 80, 87, 92, 93, 102, 111, 117, 125, 131, 140, 152, 152, 167, 170, 179, 180, 212, 216, 227, 247, 324, 325, 329, 331, 350, 353, 449, 451, 456, 457, 468, 469, 544, 550, 2166, 2168]}, "(0, 0, ζ)": {"ζ = 0": [0, 0, 0, 34, 37, 53, 55, 64, 68, 71, 72, 77, 81, 87, 100, 103, 104, 116, 120, 124, 135, 138, 148, 148, 168, 170, 174, 181, 217, 221, 231, 244, 324, 324, 330, 331, 351, 352, 450, 450, 453, 459, 470, 487, 535, 536, 2158, 2159], "ζ = 1/4*": [10, 17, 27, 32, 42, 50, 54, 62, 65, 71, 73, 75, 85, 88, 99, 100, 106, 112, 120, 126, 133, 139, 148, 148, 168, 170, 174, 180, 217, 220, 232, 243, 324, 325, 330, 332, 351, 353, 450, 450, 452, 460, 470, 486, 533, 538, 2157, 2160], "ζ = 1/2": [19, 20, 31, 39, 45, 46, 53, 61, 65, 70, 71, 76, 88, 91, 94, 98, 107, 109, 121, 127, 132, 139, 148, 148, 168, 171, 174, 180, 218, 220, 233, 243, 324, 325, 330, 332, 351, 353, 450, 451, 452, 461, 470, 486, 532, 540, 2157, 2161]}}, "density_of_states": {"bin_width_cm-1": 200, "percent_of_modes": [58, 21, 17, 0, 0, 0, 0, 0, 0, 0, 4]}, "mean_frequency_cm-1": 289, "mean_frequency_by_element_cm-1": {"Cu": 127, "Al": 362, "C": 666, "O": 448, "Cl": 177}, "debye_temperature_of_the_mean_frequency_K": 554, "widest_gap_cm-1": 1599, "branch_groups": [{"branches": 24, "range_cm-1": [0, 154], "kinetic_energy_percent": {"Cl": 56, "Cu": 19, "O": 15}}, {"branches": 4, "range_cm-1": [167, 198], "kinetic_energy_percent": {"Cl": 78, "Al": 10}}, {"branches": 4, "range_cm-1": [210, 247], "kinetic_energy_percent": {"Cl": 82, "Cu": 10}}, {"branches": 4, "range_cm-1": [321, 334], "kinetic_energy_percent": {"C": 71, "O": 14, "Cl": 13}}, {"branches": 2, "range_cm-1": [344, 355], "kinetic_energy_percent": {"Cl": 82, "C": 14}}, {"branches": 6, "range_cm-1": [447, 492], "kinetic_energy_percent": {"Al": 43, "Cl": 23, "O": 14, "C": 10}}, {"branches": 2, "range_cm-1": [530, 558], "kinetic_energy_percent": {"Al": 66, "Cl": 34}}, {"branches": 2, "range_cm-1": [2157, 2177], "kinetic_energy_percent": {"C": 60, "O": 40}}], "zero_point_energy_meV_per_atom": 53.7, "vibrational_free_energy_meV_per_atom": {"50 K": 53, "100 K": 48, "200 K": 28, "298 K": -1, "600 K": -131, "1000 K": -358}, "vibrational_entropy_J_per_K_mol_atoms": {"50 K": 5.5, "100 K": 13.1, "200 K": 24.6, "298 K": 32.7, "600 K": 48.4, "1000 K": 60.5}, "isochoric_heat_capacity_J_per_K_mol_atoms": {"50 K": 8.2, "100 K": 13.8, "200 K": 19.2, "298 K": 21.3, "600 K": 23.3, "1000 K": 24.1}, "isochoric_specific_heat_at_298_K_J_per_g_K": 0.656, "mean_on_site_force_constant_N_per_m": {"Cu": 114, "Al": 261, "C": 714, "O": 636, "Cl": 100}, "rms_displacement_along_one_axis_at_298_K_Å": null, "rms_displacement_along_one_axis_at_0_K_Å": null, "rms_displacement_by_axis_at_298_K_Å": null}, "structure": {"cell": {"a": 6.889, "b": 6.664, "c": 8.443, "alpha": 69.93, "beta": 84.7, "gamma": 86.1}, "sites": [["Cu", "2i", 0.2421, 0.0266, 0.2256], ["Al", "2i", 0.2497, 0.214, 0.7612], ["C", "2i", 0.2639, 0.294, 0.2265], ["O", "2i", 0.2859, 0.4562, 0.2359], ["Cl", "2i", 0.0195, 0.1814, 0.6139], ["Cl", "2i", 0.211, 0.4964, 0.8212], ["Cl", "2i", 0.2569, 0.9266, 0.9846], ["Cl", "2i", 0.4824, 0.7912, 0.3926]], "relaxed_in": "r²SCAN+rVV10", "starting_structure": "a calculated one from the Materials Cloud three-dimensional crystals database, as copied in the data set Massive Atomic Diversity"}, "ground_state": {"method": "r²SCAN+rVV10", "program": "dft", "energy_above_hull_meV_per_atom": 134, "magnetic_order": "none"}, "notes_on_the_results": {"notes": ["The mode of 7 cm⁻¹ at q = (0, 1/2, 1/2) is within the calculation's noise of zero, and so might be imaginary.", "The zone's boundary is listed only where a wave doubles the cell. The softest mode there has 65% of its kinetic energy on Cl, 19% on Cu and 11% on Al, and moves the atoms mostly along a. Cl moves furthest.", "A mode at Γ or on the zone's boundary is too soft, beside the calculation's noise, to be sure of its frequency or that it's real, so the displacements are unsettled and may be far off, and the sums at 50 to 200 K are less sure than the rest.", "The remaining notes are on the crystal's structure and ground state.", "The crystal's relaxation moved far from the starting structure."]}, "run_times": {"this_property": ["r²SCAN+rVV10 single point, 217 runs: from 7 s (16 atoms, 48 k-points) to 28 s (32 atoms, 24 k-points) on 16 vCPUs, summing to 54 min.", "r²SCAN DFPT permittivity and Born charges with their ground state (16 atoms, 32 k-points, further k-points of its own for the field's response): 18 s on 16 vCPUs (AMD EPYC).", "phonopy, phonon spectrum and thermal properties from given force constants (16 atoms): 7 s on 4 vCPUs (AMD EPYC).", "phonopy, phonon density of states from given force constants (16 atoms): 3 s on 4 vCPUs (AMD EPYC).", "phonopy, phonon dispersion from given force constants (16 atoms): 2 s on 4 vCPUs (AMD EPYC).", "Together these used 15 vCPU-hours."]}}